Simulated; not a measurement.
{"formula": "Ga27As26N", "space_group": "P1", "property": "point defect", "of": {"defect": "Pm on Ga's site", "site": ["Ga", "1a", 0.7044, 0.3786, 0.3759]}, "method": {"name": "HSE06 supercell at one k-point, with the atoms held where r²SCAN left them after a search in PBEsol, and corrected for its size, with the 4f electrons of Pm held in the core, as many as Pm³⁺ has", "program": "VASP 6.6.1, with our DFT code for the band gap and the permittivities, and pydefect 0.10.1 for the correction", "known_error": "This sort of defect wasn't checked systematically, but donors' levels deeper than 0.1 eV were 0.3 eV from measured ones on average, and anion vacancies' 0.5 eV; any level at which the 4f shell of Pm gains or loses an electron is missing, and so is any charge that needs one."}, "notes": ["Charges from +2 to −2 were calculated, in a supercell of 108 atoms whose images lie 13.8 Å apart. There, at one mean-value k-point, away from Γ, VASP relaxed 19 defect structures with PBEsol, and then, with r²SCAN, the best at each charge that the defect held. A relaxation stops, often at its first step in the second functional, once it is predicted to gain under 4 meV more in the first or 8 meV in the second, and that gain is counted. One that runs out of steps may have up to 50 meV left. The size correction (after Kumagai and Oba) uses a static permittivity of 14.1. Of three sites it is on the one that is lowest at a charge of 0, by 1.16 and 1.33 eV in PBEsol. Its other charges were started only there, and on another site its levels may differ. Of the 27 sites that Ga has, only three were calculated.", "VASP then ran HSE06 on one of the defect's structures and on the perfect cell, with the atoms held. Those are the states that were stable in r²SCAN or might become so, and the hybrid hasn't tested any other charge. The valence-band top is the perfect cell's highest level, moved by r²SCAN's step from its k-point to the true top, and the gap of 1.1 eV is HSE06's by our DFT code.", "The 4f electrons of Pm are held in the core, so any band edge, level or trapping that they would bring is left out.", "But for a few atoms, the crystal's cell is nearly 27 copies of a smaller one. The smaller cell's bands and phonon branches are folded into this one's zone, so a gap may be direct, or a state or mode lie at Γ, only by that folding.", "An electron that might trap itself beside it wasn't sought. Only the nearest neighbours are listed, so longer bonds may be left out."], "structure": {"cell": {"a": 6.882, "b": 13.181, "c": 14.335, "alpha": 67.9, "beta": 85.42, "gamma": 85.01}, "sites": [["Ga", "1a", 0, 0, 0], ["Ga", "1a", 0.0177, 0.1609, 0.4059], ["Ga", "1a", 0.0405, 0.0774, 0.6989], ["Ga", "1a", 0.1148, 0.2237, 0.1156], ["Ga", "1a", 0.1475, 0.2975, 0.8168], ["Ga", "1a", 0.1812, 0.3713, 0.5194], ["Ga", "1a", 0.2198, 0.4449, 0.2231], ["Ga", "1a", 0.2599, 0.5225, 0.9256], ["Ga", "1a", 0.2938, 0.5942, 0.6295], ["Ga", "1a", 0.3386, 0.6636, 0.334], ["Ga", "1a", 0.3704, 0.7435, 0.0373], ["Ga", "1a", 0.4067, 0.8224, 0.7366], ["Ga", "1a", 0.4372, 0.8952, 0.4421], ["Ga", "1a", 0.482, 0.9686, 0.1477], ["Ga", "1a", 0.5194, 0.041, 0.8449], ["Ga", "1a", 0.573, 0.1292, 0.5289], ["Ga", "1a", 0.605, 0.1901, 0.2831], ["Ga", "1a", 0.6293, 0.2587, 0.9705], ["Ga", "1a", 0.6667, 0.3339, 0.6692], ["Ga", "1a", 0.7044, 0.3786, 0.3759], ["Ga", "1a", 0.7416, 0.4822, 0.0754], ["Ga", "1a", 0.7755, 0.5571, 0.7779], ["Ga", "1a", 0.8087, 0.6281, 0.4793], ["Ga", "1a", 0.8485, 0.6998, 0.1887], ["Ga", "1a", 0.8888, 0.7797, 0.8882], ["Ga", "1a", 0.9213, 0.8525, 0.5898], ["Ga", "1a", 0.9612, 0.9253, 0.2972], ["As", "1a", 0.0252, 0.804, 0.0298], ["As", "1a", 0.0615, 0.8817, 0.7291], ["As", "1a", 0.0897, 0.9627, 0.4333], ["As", "1a", 0.1371, 0.0294, 0.1391], ["As", "1a", 0.1745, 0.1032, 0.8408], ["As", "1a", 0.2103, 0.1797, 0.5378], ["As", "1a", 0.2466, 0.2488, 0.259], ["As", "1a", 0.2868, 0.3262, 0.9562], ["As", "1a", 0.3226, 0.3991, 0.6586], ["As", "1a", 0.368, 0.4664, 0.363], ["As", "1a", 0.3983, 0.5482, 0.066], ["As", "1a", 0.4342, 0.6257, 0.7666], ["As", "1a", 0.4671, 0.6983, 0.4716], ["As", "1a", 0.5096, 0.7718, 0.1768], ["As", "1a", 0.5456, 0.8452, 0.8783], ["As", "1a", 0.5833, 0.927, 0.577], ["As", "1a", 0.6216, 0.9983, 0.2883], ["As", "1a", 0.6572, 0.0671, 0.9875], ["As", "1a", 0.6947, 0.1435, 0.6832], ["As", "1a", 0.7669, 0.2855, 0.1136], ["As", "1a", 0.8032, 0.3612, 0.8104], ["As", "1a", 0.836, 0.4308, 0.5079], ["As", "1a", 0.8742, 0.5021, 0.2193], ["As", "1a", 0.9155, 0.5848, 0.917], ["As", "1a", 0.9494, 0.6567, 0.6188], ["As", "1a", 0.9932, 0.7295, 0.3248], ["N", "1a", 0.7264, 0.2146, 0.3984]], "relaxed_in": "r²SCAN", "starting_structure": "a calculated one from the Open Quantum Materials Database"}, "values": {"host_band_gap_eV": 1.07, "stable_charges": [0], "transition_levels": []}, "ground_state": {"method": "r²SCAN", "program": "our DFT code", "energy_above_hull_meV_per_atom": 28, "magnetic_order": "none"}, "notes_on_the_results": {"notes": ["The defect is neutral at every Fermi level, with no level found in the gap. No positive state was found to be stable in the gap. No negative state was found to be stable in the gap.", "Counting from the valence-band top, the study from r²SCAN's energies, in the same gap, has no level in the gap.", "At a charge of 0, it has 1 N at 2.32 Å and 3 As at 2.83 Å, where Ga had 1 N at 2.06 Å and 3 As at 2.49 Å.", "The remaining notes are on the crystal's structure and ground state.", "At its size, the gap in r²SCAN is typically 20 to 40% too narrow, by our tests, and can be under half the real one."]}, "run_times": {"this_property": ["Our DFT code, r²SCAN single point (54 atoms, 12 k-points): 3.2 min on 4 vCPUs (Intel Xeon Platinum 8375C).", "Our DFT code, HSE06 single point (54 atoms, 4 k-points): 11 min on 32 vCPUs (AMD EPYC).", "Our DFT code, r²SCAN single point with band energies (54 atoms, 20 k-points, bands at 4 k-points): 61 s on 16 vCPUs (AMD EPYC).", "Our DFT code, r²SCAN DFPT Γ-point phonons, permittivity and Born charges with their ground state (54 atoms, 36 k-points, further k-points of its own for the field's response): 2.4 h on 16 vCPUs (AMD EPYC).", "pydefect, finite-size charge corrections, 15 runs: 2 to 3 s each on 4 vCPUs (Intel Xeon), summing to 31 s.", "Its runs, timed or not, include those on the perfect crystal, and the semilocal search for the defect's structures."]}}